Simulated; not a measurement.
{"formula": "Sr2ZrIrO6", "space_group": "I4/m", "property": "vacancy", "of": {"defect": "Ir vacancy", "charge": 0}, "method": {"name": "r²SCAN supercell, relaxed in a fixed cell", "program": "dft", "known_error": "In 25 pure metals the vacancy's energy was 0.3 eV from the measured one on average and up to 1.1 eV off; no alloy or metallic compound was checked, and of magnetic compounds only two oxides, whose O vacancies were 0.3 and 0.9 eV too high."}, "notes": ["The values leave out spin–orbit coupling.", "The remaining notes are on the crystal's structure and ground state.", "Without a U, r²SCAN can turn an insulating oxide or halide with moments into a metal.", "The magnetic orders were compared without spin–orbit coupling, which is strong on Ir, and can change which is lowest.", "r²SCAN can give a metal moments that are too large, or that the real one lacks, and can choose the wrong order."], "caution": "The crystal's structure or ground state is in some doubt; see the notes after the results.", "values": {"formation_energy_with_its_atom_put_in_its_element_eV": null, "element_as": null, "change_of_net_moment_muB": null}, "structure": {"cell": {"a": 5.663, "c": 8.141}, "sites": [["Sr", "4d", 0, 0.5, 0.25], ["Zr", "2a", 0, 0, 0], ["Ir", "2b", 0, 0, 0.5], ["O", "4e", 0, 0, 0.2538], ["O", "8h", 0.2142, 0.2959, 0]], "relaxed_in": "r²SCAN", "starting_structure": "a calculated one, made by putting other elements into a structure from the Materials Project or the Crystallography Open Database and relaxing it with the learned potential PET-OMat"}, "ground_state": {"method": "r²SCAN", "program": "dft", "energy_above_hull_meV_per_atom": 0, "magnetic_order": "ferromagnetic"}, "notes_on_the_results": {"notes": ["Its energy isn't settled. It seems to shift the Fermi level of so small a supercell, which can make its energy far too high. It changes the moments of atoms over 5.7 Å away by up to 0.3 μB, so the supercell has left the crystal's magnetic state. In a supercell of 60 atoms that repeats every 9.8 Å, the calculation gave 3.97 eV for the vacancy, against fcc Ir (space group Fm-3m). The cell's net moment changed by +3.03 μB. A lone vacancy's energy in this crystal may be very different, so nothing here counts as a value. A learned potential (PET-OMat) gave DFT its first guess.", "The remaining notes are on the crystal's structure and ground state.", "The Ir ions lie on a symmetry axis and, by a rough count from the net moment, may have their d level partly filled. Uniform strains that split it led to no clearly lower state, but no run started from a Jahn–Teller distortion that alternates from ion to ion. So r²SCAN could have missed a gap that needs such a distortion, or an order of the orbitals or charges.", "Spin–orbit coupling takes the ground state's largest spin moment from 0.46 to 0.15 μB."]}, "run_times": {"this_property": ["The learned potential PET-OMat, relaxations of a supercell with a vacancy (59 atoms, 1 defect position): 61 s on 16 vCPUs (Intel Xeon).", "r²SCAN relaxation in a fixed cell, 3 runs (3×3×3 k-mesh, spin-polarised): from 83 s (59 atoms, 7 steps) to 2.0 min (59 atoms, 10 steps) on 16 vCPUs (AMD EPYC), summing to 4.9 min.", "r²SCAN single point, 4 runs (spin-polarised): from 38 s (59 atoms, 3×3×3 k-mesh) to 7.9 min (59 atoms, 210 k-points) on 16 vCPUs, summing to 16 min.", "r²SCAN single point (10 atoms, 162 k-points, spin-polarised): 14 s on 4 vCPUs (AMD EPYC).", "Together these used 5.9 vCPU-hours.", "Its runs, timed or not, include those on the perfect crystal, but not any shared ones behind its element's energy."]}}